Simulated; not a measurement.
{"formula": "Zr2Zn3", "space_group": "Cmcm", "property": "plasma frequency and Fermi velocity", "method": {"name": "r²SCAN", "program": "The DFT code and BoltzTraP2 26.3.1", "known_error": "In our tests on 28 metals, its plasma frequencies missed the measured ones by 13% in the median and were mostly too high, most of all in the magnets Fe and FeSn, at 1.7 and 2.6 times the measured."}, "notes": ["BoltzTraP2 interpolated the bands from 304 irreducible k-points. The sums over the Fermi surface are at 300 K, without spin–orbit coupling. The plasma frequency is Drude's, unscreened. All electrons are taken to have one mean free path λ, which isn't calculated. Correlations that make electrons heavier are left out.", "These are the figures of the magnetic order that is given, and can change much with that order."], "caution": "The crystal's structure or ground state is in some doubt; see the notes after the results.", "structure": {"cell": {"a": 3.258, "b": 25.723, "c": 4.236}, "sites": [["Zr", "4c", 0, 0.073, 0.25], ["Zr", "4c", 0, 0.7861, 0.25], ["Zn", "4c", 0, 0.3808, 0.25], ["Zn", "4c", 0, 0.4764, 0.25], ["Zn", "4c", 0, 0.6718, 0.25]], "relaxed_in": "r²SCAN", "starting_structure": "a calculated one from the Alexandria database"}, "values": {"plasma_frequency_eV": 3.0, "rms_fermi_velocity_1e5_m_per_s": 2.94, "resistivity_times_mean_free_path_1e-16_ohm_m2": 17.1, "lowest_plasma_frequency_eV": 1.51, "highest_plasma_frequency_eV": 3.9, "resistivity_times_mean_free_path_along_best_axis_1e-16_ohm_m2": 10.6, "resistivity_times_mean_free_path_along_worst_axis_1e-16_ohm_m2": 57.1}, "ground_state": {"method": "r²SCAN", "program": "dft", "energy_above_hull_meV_per_atom": 44, "magnetic_order": "antiferromagnetic", "kind_of_order_is_decided_in_this_method": false}, "notes_on_the_results": {"notes": ["The plasma frequency is 3.90 eV along a, 3.08 along c and 1.51 along b, with a root mean square of 3.00. On their own k-mesh, these sums have 0.71 states per eV and atom at the Fermi level.", "The resistivity times λ is 10.6 × 10⁻¹⁶ Ω m² along a, 15.7 along c and 57.1 along b, with a harmonic mean of 17.1.", "The remaining notes are on the crystal's structure and ground state.", "Another structure of this formula, one from Alexandria in space group P4/mbm, lies 15 meV per atom below the crystal.", "The magnetic order is undecided, since the lowest states are too close to rank with confidence. DFT often gives a metal weak moments that the real one lacks, so this one's may not be real."]}, "run_times": {"this_property": ["r²SCAN single point with band energies, 5 runs (20 atoms, 360 k-points, spin-polarised): from 58 s (bands at 64 k-points) to 3.9 min (bands at 320 k-points) on 16 vCPUs (Intel Xeon), summing to 11 min.", "BoltzTraP2, band interpolation and Boltzmann transport, 3 runs (20 atoms, 32 bands): from 7 s (130 irreducible k-points) to 9 s (304 irreducible k-points) on 4 vCPUs (AMD EPYC), summing to 24 s.", "Together these used 2.9 vCPU-hours."]}}